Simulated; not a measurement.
{"formula": "Cs2Mg3NpF12", "space_group": "R-3m", "property": "relaxed structure and formation energy", "method": {"name": "r²SCAN", "program": "dft", "known_error": "On compounds of Pa to Cm in our tests, with or without rVV10, it missed over 50 measured formation enthalpies by 0.07 to 0.08 eV per atom and 147 volumes by 2.2% on average."}, "notes": ["A learned potential took the relaxation's first steps, and DFT finished it. No distortion of lower symmetry was looked for, except any that an order of spins or orbitals brings, so the crystal may be unstable against one.", "The values with spin–orbit coupling rest on a further run, with no atom moved and the spins started along c. All the others leave it out. With Pa to Cm we haven't tested the coupling's effect on the formation energy against measurement, and it can differ much between functionals and between programs.", "The hull is built from a list of measured and predicted phases of these elements, in the same method. Most of those were relaxed by a learned potential and then loosely by DFT, which in a few left the potential's cell as it was.", "In our tests the cohesive energies of Th to Cm missed by up to 1 eV per atom.", "A label such as F1 counts that element's sites, in the structure's order.", "The formation energy is relative to bcc Cs, hcp Mg, α-Np and F₂ molecules.", "Our list of phases has no other structure of this formula, so none was compared.", "A partly filled 5f shell has several states in r²SCAN, and a calculation can end in one that is up to 0.1 eV per atom above the lowest, with another gap and another ranking of the magnetic orders.", "The moments on neptunium are the spins alone, without the orbital moment, which opposes the spin and is usually as large or larger. The real moments on neptunium, and their order, may be quite different, or they may vanish.", "Neptunium has no stable isotope, so this crystal is radioactive.", "Its gap is called direct or indirect in the zone of the magnetic cell, which is twice as large as the crystal's primitive cell and folds its bands. r²SCAN puts the filled 5f levels of neptunium too high and the empty ones too low, so the real gap may be much wider than r²SCAN's, as it was by 1.5 to 2 eV in our tests of three dioxides.", "With spin–orbit coupling a gap in r²SCAN is usually too narrow, so it needn't be nearer the real one than the gap without.", "r²SCAN can choose the wrong magnetic order, or give one to a crystal that really has none."], "caution": "Some of these results are doubtful; see the notes after them.", "structure": {"cell": {"a": 7.423, "c": 18.601}, "sites": [["Cs", "6c", 0, 0, 0.3985], ["Mg", "9d", 0.5, 0, 0.5], ["Np", "3a", 0, 0, 0], ["F", "18h", 0.1261, 0.8739, 0.1694], ["F", "18h", 0.1489, 0.8511, 0.9437]], "relaxed_in": "r²SCAN", "before_relaxation": {"source": "a calculated one from the Alexandria database", "space_group": "R-3m", "cell": {"a": 7.499, "c": 19.408}, "sites": [["Cs", "6c", 0, 0, 0.4009], ["Mg", "9d", 0.5, 0, 0.5], ["Np", "3a", 0, 0, 0], ["F", "18h", 0.1271, 0.8729, 0.1746], ["F", "18h", 0.143, 0.857, 0.9416]]}}, "values": {"formation_energy_eV_per_atom": -3.699, "energy_above_hull_meV_per_atom": 30, "cohesive_energy_eV_per_atom": 4.89, "band_gap_eV": 1.98, "gap_is_direct": true, "least_direct_gap_eV": 1.98, "density_g_per_cm3": 4.51, "volume_Å3_per_atom": 16.44, "magnetic_order": "antiferromagnetic", "kind_of_order_is_decided_in_this_method": false, "net_moment_μB_per_formula_unit": 0.0, "formation_energy_with_spin_orbit_eV_per_atom": -3.699, "band_gap_with_spin_orbit_eV": 1.78, "dimensions_of_bonding": 3, "is_polar": false, "nearest_neighbours_Å": {"Mg–F": 1.94, "Np–F": 2.18, "Cs–F": 3.24}, "neighbours": {"Cs": "15 F (9 at 3.24 to 3.29 and 6 at 3.72 Å)", "Mg": "6 F (4 at 1.94 and 2 at 2.06 Å) [MgF₆ octahedron]", "Np": "6 F at 2.18 Å [NpF₆ octahedron, angles 81 to 99°]", "F1": "2 Mg at 1.94 Å (147° apart) and 2 Cs at 3.24 and 3.29 Å", "F2": "1 Mg at 2.06 Å, 1 Np at 2.18 Å and 3 Cs (1 at 3.28 and 2 at 3.72 Å)"}, "shortest_distances_of_other_pairs_Å": {"Mg–Mg": 3.71, "Mg–Np": 3.77, "Cs–Cs": 3.77}, "lowest_mixture_of_other_formulas": [{"formula": "MgF2", "space_group": "P4_2/mnm", "share_of_atoms": 0.5, "formation_energy_eV_per_atom": -3.835, "structure_is_from": "the Materials Project"}, {"formula": "Cs2NpF6", "space_group": "P-3m1", "share_of_atoms": 0.5, "formation_energy_eV_per_atom": -3.622, "structure_is_from": "OQMD"}], "energy_above_that_mixture_meV_per_atom": 30}, "notes_on_the_results": {"notes": ["Through its 6 F, Mg shares corners with 4 Mg (Mg–F–Mg 147°) and 2 Np. Through its 6 F, Np shares corners with 6 Mg. That count leaves out Cs.", "Its band edges weren't searched for again with spin–orbit coupling, so its gap with that may be too wide.", "Its orders lie further apart than couplings of spins could put them, mostly by their fillings of the 5f orbitals, so the order is in doubt."]}, "run_times": {"relaxation_and_ground_state": ["The learned potential PET-OMat, first guess at the structure, which DFT may not use (18 atoms): 10 s on 4 vCPUs (Intel Xeon).", "r²SCAN single point, 5 runs: from 9 s (18 atoms, 3×3×3 k-mesh, light settings) to 37 s (36 atoms, 16 k-points, spin-polarised, light settings) on 4 vCPUs (Intel Xeon), summing to 2.2 min.", "r²SCAN single point, 7 runs (spin-polarised): from 17 s (36 atoms, 16 k-points, light settings) to 3.6 min (36 atoms, 64 k-points) on 16 vCPUs, summing to 12 min.", "r²SCAN relaxation, 4 runs (spin-polarised): from 85 s (18 atoms, 5×5×5 k-mesh, 8 steps) to 5.1 min (36 atoms, 18 k-points, 3 steps) on 16 vCPUs (Intel Xeon), summing to 14 min.", "r²SCAN single point with band energies, 3 runs (36 atoms, spin-polarised): from 52 s (15 k-points, bands at 10 k-points) to 3.9 min (64 k-points, bands at 60 k-points) on 16 vCPUs (Intel Xeon), summing to 6.2 min.", "r²SCAN+SOC single point with band energies (36 atoms, 15 k-points, bands at 10 k-points): 7.1 min on 16 vCPUs (Intel Xeon).", "Together these used 11 vCPU-hours."]}}